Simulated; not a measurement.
{"formula": "RbSr2F6", "space_group": "Fmmm", "property": "Bader charges", "method": {"name": "r²SCAN, with Bader's analysis of the density", "program": "our DFT code", "known_error": "In our tests on over 100 crystals, our DFT code's and VASP's mean charges of an element differed by 0.01 e in the median, and by about 0.3 e at most, in perchlorates, where our DFT code's match a calculation with all the electrons."}, "notes": ["Sites are numbered by element in the order of the structure's list, and are given only where an element's atoms differ by 0.05 e or more.", "A Bader charge is not an oxidation state: in a salt it's usually smaller, and in an alloy it also counts how the atoms share the space.", "Our own script averages the atoms' charges, and gives any maximum of the density on a bond between two like atoms of a non-metal or metalloid to those atoms.", "Electrons between the atoms, as in an electride, count as an atom's unless the density has a maximum there.", "The remaining notes are on the crystal's structure and ground state.", "r²SCAN can give a metal moments that are too large, or that the real one lacks, and can choose the wrong order."], "caution": "The crystal's structure or ground state is in some doubt; see the notes after the results.", "values": {"mean_charges_e": {"Rb": 0.91, "Sr": 1.72, "F": -0.73}, "charges_of_unlike_sites_e": {"F1": -0.86, "F2": -0.66}, "mean_basin_volumes_Å3": {"Rb": 24.8, "Sr": 16.5, "F": 16.3}}, "structure": {"cell": {"a": 5.508, "b": 6.051, "c": 19.339}, "sites": [["Rb", "4a", 0, 0, 0], ["Sr", "8i", 0, 0, 0.325], ["F", "8f", 0.25, 0.25, 0.25], ["F", "16j", 0.25, 0.25, 0.1006]], "relaxed_in": "r²SCAN", "starting_structure": "a calculated one from the Alexandria database"}, "ground_state": {"method": "r²SCAN", "program": "our DFT code", "energy_above_hull_meV_per_atom": 85, "magnetic_order": "ferromagnetic", "kind_of_order_is_decided_in_this_method": false}, "notes_on_the_results": {"notes": ["The basins leave out 4% of the cell, where the density is under 0.001 electrons per bohr³.", "The remaining notes are on the crystal's structure and ground state.", "The crystal's relaxation began in space group I4/mmm with 9 atoms in the primitive cell, and didn't keep that symmetry.", "The magnetic order is undecided, since the lowest states are too close to rank with confidence.", "The crystal's carriers and moments are those of holes in its anions' p bands. A functional without exact exchange spreads such holes too far, and so can a hybrid on the same symmetric structure. A real crystal would probably trap them, on single anions or in bonds between two, and not be a magnetic metal."]}, "run_times": {"this_property": ["Our DFT code, r²SCAN single point with Bader charges (18 atoms, 288 k-points, spin-polarised): 66 s on 16 vCPUs (Intel Xeon)."]}}